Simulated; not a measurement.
{"material": "amorphous SiO₂/largely crystalline HfO₂ with an oxide layer of 50% Dy and 50% Sn", "family": "dipole layers between amorphous silica and largely crystalline hafnia", "design": {"dopant": "Sn", "codopant": "Dy", "share": 50}, "added_cations_1e14_per_cm2": {"Dy": 3.63, "Sn": 3.63}, "method": "Learned potentials made this structure. NEP89 quenched the two films, and PET-MAD relaxed them, and then, with every mass set to 25 u, melted the middle of the stack at 5000 K, held it at 3200 K for 4.5 ps, cooled it to 1400 K in 9 ps and then to 100 K, and relaxed it. r²SCAN in our DFT code at 500 eV (PAW, Γ point, dipole correction) then relaxed it for up to 12 steps, towards 0.12 eV/Å. Atoms tagged 0 stayed where the potentials put them, and those tagged 2 moved as one body. The undoped stacks' and crystalline oxides' values were calculated beforehand in our DFT code, with the same PAW files. A threshold shift is the vacuum step of a blank, which is the same stack with a layer of HfO₂, less this stack's. The learned potential is poor for open 4f shells, so it melted Y in place of Dy, and only the DFT relaxation tells the two apart. There Dy is trivalent, with its 4f electrons held in the core, so their levels are left out of the gap.", "check_against_measurements": "This method missed its check: for six elements, differences between mean shifts were 0.32 V off, where 0.25 was allowed and predicting no change gives 0.44. That supports a large change's direction, and not its size. The other quantities are unchecked. Measured with Dy alone, in other stacks: about −0.25 V from a 1 nm cap, of which an unknown share reached the interface (Van Elshocht et al., Journal of Vacuum Science and Technology B 27, 209, 2009). No measured shift was compared for Sn.", "limits": "There is no silicon channel, gate metal or fixed charge, and the layer was put at the interface by hand. The potentials have no explicit long-range electrostatics. PET-MAD's energies favour large dipoles more than r²SCAN's do, so it probably exaggerates differences between layers. The slab's free faces can set its gap. The melt's height is fixed by an assumed volume for each oxide, which the added thickness mostly repeats.", "note": "This is one small glass. Its step scatters from glass to glass by 0.6 to 1.2 V, depending on the layer, so only the mean of many is a prediction. A state's shares are as our DFT code divides it among the atoms, and another division would give other shares.", "caution": "Some of these results are doubtful; see the notes after them.", "zero_of_the_shifts": "The blank only adds HfO₂ to HfO₂, which should shift nothing, yet its vacuum step lies 0.26 ± 0.05 V from that of the stack with no layer, for an unknown cause. So the zero of these shifts is unsure by about that much, and those from the blank were mostly more negative than the measured ones. This layer's mean shift is negative from the blank and positive from the stack with no layer, so the calculation doesn't show which way it moves a threshold.", "threshold_shift_of_all_cells_V": {"mean": -0.231, "standard_error": 0.069, "cells": 121, "mean_from_the_stack_with_no_layer": 0.03}, "r2SCAN": {"vacuum_step_hafnia_less_silica_eV": -0.926, "slab_gap_eV": 2.691, "highest_filled_state_shares": {"O": 0.94, "Si": 0.01, "Hf": 0.04, "Dy": 0.01, "Sn": 0.01}, "lowest_empty_state_shares": {"O": 0.61, "Si": 0.03, "Hf": 0.01, "Dy": 0.02, "Sn": 0.33}, "threshold_shift_V": -0.491, "largest_force_left_eV_per_angstrom": 0.09, "dopants": {"Dy": {"effective_coordination_number": 5.55, "oxygen_bond_angstrom": 2.283, "share_of_its_oxygens_on_Si": 0.45, "share_of_its_oxygens_on_Hf": 0.5}, "Sn": {"effective_coordination_number": 4.59, "oxygen_bond_angstrom": 2.012, "share_of_its_oxygens_on_Si": 0.62, "share_of_its_oxygens_on_Hf": 0.19}}, "Si_O_Si_bridges": 41, "oxygens_on_one_Si": 16, "O_O_bonds": 0}, "structure_from_the_learned_potentials": {"cell_angstrom": [10.5, 10.5, 29.0], "elements": "O O O O O O Si O O O O O Si Si O O Si O O Si O O Si Si O O O Si O Si Si O O O O O Si O O O Si O O Si Si Si O Si Si Si Si Si O O Si Si O O O O O Si O O Si O O O O O O O Hf O Hf Hf O Hf Hf Hf O Hf O O O O O O O Hf Hf O Hf Hf O O O O Hf O O O Hf O O O O Hf O O O O O Hf O O O Hf Hf Hf O Hf O O O Hf Hf O O O O O O O O O O Hf Hf O O O Hf O Dy O O Sn O O O O Dy O O Sn O Dy Sn O O Dy O Sn O O", "tags": "1101110100001111010000111111010101100110101000101111100111111001100000012111212122221221212121112122112121121112211121111222212211221222212111221111111111111111111111", "positions_angstrom": [[0.785, 3.942, 14.711], [1.481, 1.18, 13.427], [5.738, 10.232, 6.152], [3.994, 7.115, 13.25], [2.573, 5.003, 13.033], [4.052, 0.417, 10.69], [6.43, 6.566, 7.38], [10.494, 5.972, 13.247], [1.25, 0.537, 7.265], [0.655, 1.933, 5.144], [3.642, 8.702, 6.59], [6.142, 5.999, 8.902], [6.924, 4.222, 13.18], [5.028, 6.674, 9.921], [10.056, 1.334, 8.923], [1.492, 8.953, 14.914], [0.728, 7.141, 7.781], [2.227, 1.796, 9.334], [9.621, 7.134, 5.234], [8.644, 1.46, 8.119], [10.139, 5.967, 7.538], [3.02, 0.403, 5.472], [4.031, 5.633, 12.592], [9.002, 10.344, 11.43], [5.797, 5.441, 16.379], [8.532, 1.397, 11.346], [8.231, 7.106, 12.046], [1.307, 5.308, 14.056], [0.461, 9.756, 5.039], [5.632, 9.976, 13.883], [0.999, 1.764, 8.301], [4.19, 5.731, 10.949], [2.16, 6.698, 7.128], [0.823, 7.482, 9.389], [7.613, 3.818, 11.716], [4.944, 6.432, 6.665], [1.363, 0.512, 5.648], [7.854, 2.531, 9.109], [7.685, 9.469, 11.201], [7.773, 0.113, 7.893], [3.155, 0.436, 9.371], [8.379, 9.39, 5.722], [6.969, 2.961, 14.197], [7.14, 9.61, 6.779], [4.124, 10.233, 6.529], [3.674, 7.267, 7.301], [5.928, 2.187, 10.73], [10.28, 2.947, 6.129], [8.974, 6.544, 13.408], [7.003, 8.168, 11.875], [1.027, 8.83, 10.263], [7.505, 2.523, 10.705], [6.565, 10.496, 15.06], [0.056, 8.493, 7.185], [9.87, 8.713, 5.733], [4.929, 1.357, 11.677], [10.182, 9.744, 10.496], [1.519, 8.539, 11.801], [5.415, 4.855, 13.047], [5.892, 0.43, 12.587], [9.581, 10.248, 12.99], [9.252, 5.818, 6.182], [8.962, 2.128, 6.667], [5.854, 7.708, 10.851], [3.435, 2.707, 16.946], [9.746, 4.379, 5.538], [3.961, 7.389, 8.896], [6.796, 8.162, 7.443], [7.65, 5.815, 6.587], [4.055, 0.388, 8.023], [0.745, 3.134, 7.445], [2.147, 9.682, 9.481], [5.264, 6.628, 22.431], [7.191, 4.407, 18.244], [5.269, 0.407, 18.468], [8.765, 5.718, 18.509], [5.264, 2.744, 23.904], [6.963, 8.382, 19.804], [3.514, 4.04, 23.534], [1.764, 0.334, 18.751], [1.764, 2.745, 23.906], [7.016, 9.291, 23.532], [0.014, 0.261, 22.146], [7.014, 2.79, 21.95], [3.492, 6.598, 18.329], [5.267, 7.996, 23.902], [5.264, 10.437, 23.956], [3.477, 9.754, 18.304], [3.512, 2.79, 21.949], [1.731, 5.561, 18.505], [3.514, 9.291, 23.532], [8.808, 9.429, 19.774], [7.012, 4.04, 23.534], [10.487, 2.993, 19.854], [0.238, 9.582, 18.157], [8.77, 6.557, 16.707], [3.514, 0.262, 22.142], [7.142, 1.778, 18.186], [8.762, 6.627, 22.432], [0.018, 8.041, 21.945], [1.794, 9.379, 20.181], [8.82, 1.644, 20.213], [0.015, 9.288, 23.533], [1.578, 1.563, 20.377], [3.516, 5.513, 22.145], [9.025, 10.123, 16.339], [5.265, 1.665, 20.165], [1.764, 6.626, 22.43], [8.842, 4.193, 20.129], [2.159, 3.947, 17.171], [10.366, 4.386, 18.11], [8.765, 7.996, 23.903], [8.764, 10.437, 23.961], [7.164, 3.05, 19.825], [1.879, 4.148, 19.919], [3.971, 3.191, 15.363], [0.015, 2.788, 21.952], [8.751, 0.328, 18.228], [0.074, 8.282, 19.837], [3.722, 3.152, 19.928], [4.803, 1.525, 16.841], [5.266, 1.377, 22.431], [3.516, 8.04, 21.947], [1.764, 5.186, 23.957], [5.264, 5.186, 23.959], [5.371, 5.628, 18.445], [1.764, 1.377, 22.434], [8.766, 2.746, 23.907], [6.878, 7.042, 18.294], [3.107, 1.891, 18.468], [8.761, 5.186, 23.96], [7.013, 5.513, 22.144], [1.765, 6.839, 20.278], [7.018, 8.041, 21.946], [1.764, 7.995, 23.901], [7.017, 0.265, 22.144], [1.765, 10.436, 23.959], [3.553, 8.218, 19.805], [0.013, 4.04, 23.536], [5.229, 9.423, 20.066], [5.242, 6.921, 20.257], [8.812, 6.924, 20.193], [8.766, 1.378, 22.435], [0.012, 5.513, 22.146], [6.262, 3.262, 16.343], [0.11, 1.713, 18.205], [5.387, 4.285, 20.116], [0.445, 3.034, 16.475], [9.119, 2.458, 16.013], [2.145, 1.655, 16.18], [4.818, 8.117, 15.957], [7.849, 5.417, 13.894], [6.819, 7.189, 15.764], [4.441, 3.785, 17.917], [6.905, 9.766, 18.194], [1.061, 9.824, 13.201], [0.252, 6.965, 18.244], [10.197, 8.181, 16.271], [3.188, 1.654, 14.331], [3.986, 10.101, 14.147], [4.0, 2.25, 12.617], [8.408, 0.986, 14.654], [6.316, 8.531, 13.346], [3.238, 7.855, 14.919], [8.946, 7.754, 14.466], [1.798, 6.397, 15.222]]}, "structure_after_r2SCAN": {"cell_angstrom": [10.5, 10.5, 29.0], "elements": "O O O O O O Si O O O O O Si Si O O Si O O Si O O Si Si O O O Si O Si Si O O O O O Si O O O Si O O Si Si Si O Si Si Si Si Si O O Si Si O O O O O Si O O Si O O O O O O O Hf O Hf Hf O Hf Hf Hf O Hf O O O O O O O Hf Hf O Hf Hf O O O O Hf O O O Hf O O O O Hf O O O O O Hf O O O Hf Hf Hf O Hf O O O Hf Hf O O O O O O O O O O Hf Hf O O O Hf O Dy O O Sn O O O O Dy O O Sn O Dy Sn O O Dy O Sn O O", "tags": "1101110100001111010000111111010101100110101000101111100111111001100000012111212122221221212121112122112121121112211121111222212211221222212111221111111111111111111111", "positions_angstrom": [[0.846, 3.634, 14.578], [1.641, 0.9, 13.18], [5.738, 10.232, 6.152], [3.98, 6.893, 13.122], [2.604, 4.737, 12.902], [4.006, 0.204, 10.657], [6.43, 6.566, 7.38], [10.504, 5.607, 13.077], [1.25, 0.537, 7.265], [0.655, 1.933, 5.144], [3.642, 8.702, 6.59], [6.142, 5.999, 8.902], [6.906, 3.982, 13.1], [5.001, 6.612, 9.903], [10.058, 1.327, 8.915], [1.569, 8.698, 14.849], [0.728, 7.141, 7.781], [2.214, 1.73, 9.351], [9.621, 7.134, 5.234], [8.644, 1.46, 8.119], [10.139, 5.967, 7.538], [3.02, 0.403, 5.472], [4.037, 5.41, 12.473], [9.039, 10.158, 11.359], [5.87, 4.983, 16.21], [8.52, 1.189, 11.27], [8.235, 6.786, 11.917], [1.328, 5.006, 13.914], [0.461, 9.756, 5.039], [5.695, 9.666, 13.822], [0.999, 1.764, 8.301], [4.19, 5.565, 10.838], [2.16, 6.698, 7.128], [0.83, 7.378, 9.38], [7.586, 3.64, 11.634], [4.944, 6.432, 6.665], [1.363, 0.512, 5.648], [7.86, 2.518, 9.087], [7.783, 9.198, 11.172], [7.773, 0.113, 7.893], [3.122, 0.356, 9.344], [8.379, 9.39, 5.722], [6.981, 2.68, 14.046], [7.14, 9.61, 6.779], [4.124, 10.233, 6.529], [3.674, 7.267, 7.301], [5.978, 1.869, 10.634], [10.28, 2.947, 6.129], [9.011, 6.231, 13.262], [7.064, 7.919, 11.842], [1.064, 8.735, 10.208], [7.509, 2.344, 10.657], [6.564, 10.328, 14.977], [0.056, 8.493, 7.185], [9.87, 8.713, 5.733], [4.999, 1.052, 11.602], [10.224, 9.648, 10.402], [1.568, 8.384, 11.716], [5.418, 4.648, 12.942], [5.915, 0.039, 12.461], [9.643, 10.042, 12.906], [9.252, 5.818, 6.182], [8.962, 2.128, 6.667], [5.815, 7.594, 10.892], [3.491, 2.283, 16.794], [9.746, 4.379, 5.538], [3.961, 7.389, 8.896], [6.796, 8.162, 7.443], [7.65, 5.815, 6.587], [4.055, 0.388, 8.023], [0.745, 3.134, 7.445], [2.128, 9.59, 9.367], [5.371, 6.084, 22.214], [7.271, 3.913, 18.042], [5.399, -0.107, 18.229], [8.841, 5.224, 18.283], [5.37, 2.2, 23.687], [7.067, 7.868, 19.606], [3.62, 3.496, 23.317], [1.85, -0.146, 18.534], [1.871, 2.201, 23.69], [7.122, 8.747, 23.315], [0.121, -0.283, 21.929], [7.121, 2.246, 21.733], [3.585, 6.137, 18.126], [5.373, 7.452, 23.685], [5.37, 9.893, 23.739], [3.565, 9.287, 18.086], [3.619, 2.246, 21.732], [1.821, 5.105, 18.327], [3.621, 8.747, 23.315], [8.895, 8.913, 19.609], [7.118, 3.496, 23.317], [10.602, 2.504, 19.65], [0.285, 9.128, 17.986], [8.883, 6.092, 16.495], [3.621, -0.282, 21.925], [7.217, 1.271, 17.972], [8.869, 6.083, 22.215], [0.124, 7.497, 21.729], [1.901, 8.866, 19.95], [8.925, 1.119, 19.98], [0.121, 8.744, 23.316], [1.64, 1.023, 20.17], [3.622, 4.969, 21.928], [9.141, 9.746, 16.134], [5.352, 1.15, 19.929], [1.87, 6.082, 22.213], [8.938, 3.672, 19.915], [2.249, 3.535, 16.98], [10.467, 3.935, 17.92], [8.871, 7.452, 23.686], [8.87, 9.893, 23.744], [7.259, 2.546, 19.615], [1.977, 3.648, 19.72], [4.074, 2.809, 15.252], [0.122, 2.244, 21.735], [8.847, -0.168, 18.077], [0.167, 7.785, 19.643], [3.835, 2.663, 19.738], [4.824, 1.071, 16.689], [5.372, 0.833, 22.214], [3.622, 7.496, 21.73], [1.87, 4.642, 23.74], [5.37, 4.642, 23.742], [5.459, 5.147, 18.263], [1.871, 0.833, 22.217], [8.872, 2.202, 23.69], [6.986, 6.546, 18.082], [3.11, 1.471, 18.276], [8.867, 4.642, 23.743], [7.119, 4.969, 21.927], [1.861, 6.33, 20.078], [7.124, 7.497, 21.73], [1.87, 7.451, 23.684], [7.123, -0.279, 21.927], [1.872, 9.892, 23.742], [3.652, 7.737, 19.592], [0.12, 3.496, 23.319], [5.334, 8.925, 19.829], [5.351, 6.421, 20.043], [8.911, 6.403, 19.979], [8.873, 0.834, 22.218], [0.118, 4.969, 21.929], [6.306, 2.787, 16.177], [0.209, 1.266, 17.972], [5.505, 3.79, 19.946], [0.526, 2.638, 16.291], [9.184, 2.147, 15.824], [2.193, 1.257, 15.969], [4.92, 7.734, 15.833], [7.844, 5.17, 13.818], [6.907, 6.727, 15.617], [4.52, 3.322, 17.773], [7.035, 9.24, 17.974], [1.09, 9.576, 13.165], [0.36, 6.513, 18.036], [10.306, 7.747, 16.101], [3.297, 1.304, 14.195], [4.053, 9.758, 14.08], [4.174, 2.002, 12.576], [8.472, 0.646, 14.546], [6.448, 8.233, 13.359], [3.304, 7.57, 14.83], [9.051, 7.45, 14.302], [1.781, 6.137, 15.065]]}, "notes_on_the_results": {"known_limit": "Where our DFT code holds a lanthanide's 4f shell in the core, it uses pslibrary's PAW files with an added f projector. That projector was set by agreement with VASP, so a repeat in VASP isn't wholly independent. "}, "run_times": ["melt and quench of 2 cells with the learned potential PET-MAD, 64 runs (166 atoms): 2,540 to 7,335 s each on 4 vCPUs (AMD EPYC, Intel Xeon).", "r²SCAN relaxation in our DFT code, 127 runs (166 atoms): 110 to 2,167 s each on 16 vCPUs (AMD EPYC, Intel Xeon).", "HSE06 single point in our DFT code, 3 runs (166 atoms): 571 to 743 s each on 16 vCPUs (AMD EPYC)."]}